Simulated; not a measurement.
{"material": "Al0.67Sc0.33N with Ge on 12.5% of the cation sites and compensating vacancies on 4.17% of the cation sites, stress-free", "series": ["Wurtzites with 6 Ge on cation sites and 2 cation vacancies, in a cell of 48 formula units, stress-free: the host changes", "Al0.67Sc0.33N with 6 X on cation sites and 2 cation vacancies, in a cell of 48 formula units, stress-free: the element X changes", "Al0.67Sc0.33N with 3n Ge on cation sites and n cation vacancies, in a cell of 48 formula units, stress-free: the number n changes"], "method": "Plane-wave PAW DFT in our DFT code, with static nuclei, in a neutral periodic cell of 48 formula units, Al24Sc16Ge6N48. Structures were searched with the learned potential PET-MAD, which also proposed the steps, and relaxed on r²SCAN+rVV10's forces at the k-point (¼, ¼, ¼). Values in r²SCAN, PBEsol and LDA are each relaxed again in that functional, on its own lattice, and HSE06's are single points on the r²SCAN+rVV10 structures. Energies, gaps and charges are taken on four k-points that include Γ, after a search for lower electronic states, which also tries spin in the main method, and in the others if the gap is narrow. A gap is between the last filled and the first empty level there, a defect's included. The smooth cutoff is centred at 570 eV, or 510 eV in HSE06. The cell's size and c/a are free, and it keeps its hexagonal shape. The cations are in one fixed quasi-random arrangement. Coordinations are Hoppe's effective ones, with their weighted bond lengths. The dopants' and vacancies' sites aren't searched again in the reversed state, so it can differ in energy. Uniform reversal is a climbing elastic band on which the columns of atoms along c are held in step. The atoms are otherwise free. A barrier is its top over the starting state. That top wasn't tested for a second unstable direction, so a lower way may lie beside it. The polarisation is half the charge that a reversal moves along c, by Berry phases. Those phases, and the images' and the reversed state's energies, are at (¼, ¼, ¼). The steepest slope is the field along c at which the band's own path would run downhill throughout. Nothing is relaxed in a field, so it only estimates the intrinsic coercive field. Real films switch by nuclei and moving walls, at lower fields. The free path holds no atoms, and its barrier depends on the cell's size. It was searched with PET-MAD, on which its way between the saddles rests. The other methods have only the saddle that is highest in the main one.", "known_errors": ["The checks against measurements give mean differences, for r²SCAN+rVV10 unless another method is named. Our marks were set beforehand. A value's is in brackets, and changes between compositions or stresses have to be within 50% of their size, with 80% going the right way.", "The polarisation, against the remanent one of AlScN, AlBN, AlYN, AlGdN, GaScN and ZnMgO films: 7% off on 15 values (mark 10%); the changes are 37% off; 6 of 6 go the right way. This met our marks.", "The steepest slope of a uniform reversal's energy against its polarisation, in stress-free cells, against alloy films' coercive fields: 4.0 times as large on 9 values (mark 50%). This missed our marks. In clamped AlScN it's 6 times. Films switch by nuclei and moving walls.", "That slope's relative changes, against those of coercive fields: the changes are 39% off; 12 of 14 go the right way. This met our marks.", "Barriers have no measured values. Other dopants weren't checked, nor the effects of vacancies.", "VASP's r²SCAN+rVV10 differs by 1% on 6 barriers (of 228 meV per formula unit on average).", "In undoped crystals, on 24 barriers (of 409 meV per formula unit on average), the differences from the RPA are 3% for r²SCAN+rVV10, 4% for r²SCAN, 8% for PBEsol, 4% for LDA and 2% for HSE06.", "The free path is searched twice, the second time harder, and the lower sound one is kept. ", "Our DFT code warns that the Berry phases' mesh is coarse, but 2×2×4 k-points changed 7 polarisations by 0.2% at most.", "Another quasi-random arrangement of the dopants changed 12 uniform barriers by 4% on average, and 19 meV per formula unit at most."], "starting_state": {"r²SCAN+rVV10": {"a_A": 3.271, "c_A": 5.017, "c_over_a": 1.534, "mean_u": 0.3982, "least_and_most_buckling_of_a_column_A": [0.01, 0.67], "volume_per_cation_site_A3": 23.25, "by_element": {"Al": {"coordination": 3.9, "bond_A": 1.903, "bader_charge_e": 2.49}, "Sc": {"coordination": 4.0, "bond_A": 2.079, "bader_charge_e": 1.89}, "Ge": {"coordination": 3.9, "bond_A": 1.876, "bader_charge_e": 2.05}, "N": {"coordination": 3.6, "bond_A": 1.938, "bader_charge_e": -2.13}}}, "gap_eV": {"r²SCAN+rVV10": 2.63, "HSE06": 3.43}}, "uniform_reversal": {"by the layered hexagonal structure": {"motion": "Each buckled layer flattens, and buckles the other way.", "barrier_meV_per_formula_unit": {"r²SCAN+rVV10": 112.0, "r²SCAN": 122.8, "PBEsol": 78.3, "LDA": 71.4, "HSE06": 113.2}, "polarisation_uC_per_cm2": {"r²SCAN+rVV10": 107.7, "r²SCAN": 108.5, "PBEsol": 106.2, "LDA": 106.4}, "steepest_slope_as_a_field_there_and_back_MV_per_cm": {"r²SCAN+rVV10": [15.2, 15.4], "r²SCAN": [16.6, 16.2], "PBEsol": [11.5, 11.6], "LDA": [11.0, 11.2]}, "reversed_state's_energy_meV_per_formula_unit": {"r²SCAN+rVV10": 0.0, "r²SCAN": 0.6, "PBEsol": -0.4, "LDA": -1.1}, "r²SCAN+rVV10": {"anions'_mean_travel_against_the_cations_A": 1.018, "effective_charge_of_an_anion_over_that_travel_e": -3.07, "images": {"charge_switched_uC_per_cm2": [0.0, 5.8, 13.9, 26.3, 44.1, 69.3, 106.1, 141.2, 167.8, 186.3, 199.0, 208.2, 215.4], "energy_meV_per_formula_unit": [0.0, 5.9, 22.5, 49.5, 80.8, 104.9, 111.5, 107.6, 84.7, 51.9, 23.8, 6.0, 0.0], "largest_force_left_eV_per_A": 0.07}}, "top": {"r²SCAN+rVV10": {"a_A": 3.438, "c_A": 4.312, "c_over_a": 1.254, "mean_u": 0.4971, "least_and_most_buckling_of_a_column_A": [-0.03, 0.05], "volume_per_cation_site_A3": 22.07, "by_element": {"Al": {"coordination": 4.5, "bond_A": 1.971, "bader_charge_e": 2.51}, "Sc": {"coordination": 4.7, "bond_A": 2.106, "bader_charge_e": 1.89}, "Ge": {"coordination": 4.2, "bond_A": 1.926, "bader_charge_e": 2.07}, "N": {"coordination": 4.2, "bond_A": 2.002, "bader_charge_e": -2.14}}}, "gap_eV": {"r²SCAN+rVV10": 2.25, "HSE06": 3.06}}}}, "lowest_free_path_found": {"search": "PET-MAD relaxed 10 paths, towards 1 reversed state. The one that was kept, by its r²SCAN+rVV10 top, began as the route by the layered hexagonal structure, taken by single columns. It has 18 high summits in PET-MAD, of which r²SCAN+rVV10 refined 1.", "barrier_meV_per_formula_unit": {"r²SCAN+rVV10": 49.5, "r²SCAN": 49.7, "PBEsol": 43.6, "LDA": 42.4, "HSE06": 47.4}, "r²SCAN+rVV10": {"barrier_eV_per_cell": 2.38, "barrier_over_the_lowest_uniform_one": 0.44, "columns_at_the_top": {"under a fifth of the way": 9, "on their way": 4, "over four fifths of the way": 11}}, "top": {"r²SCAN+rVV10": {"a_A": 3.314, "c_A": 4.883, "c_over_a": 1.473, "mean_u": 0.5096, "least_and_most_buckling_of_a_column_A": [-0.55, 0.6], "volume_per_cation_site_A3": 23.22, "by_element": {"Al": {"coordination": 3.9, "bond_A": 1.904, "bader_charge_e": 2.49}, "Sc": {"coordination": 4.1, "bond_A": 2.086, "bader_charge_e": 1.89}, "Ge": {"coordination": 3.9, "bond_A": 1.872, "bader_charge_e": 2.06}, "N": {"coordination": 3.5, "bond_A": 1.939, "bader_charge_e": -2.13}}}, "gap_eV": {"r²SCAN+rVV10": 2.71, "HSE06": 3.49}}}, "changes": {"from": "AlN with Sc on 33.3% of the cation sites, stress-free", "the barrier to uniform reversal by the layered hexagonal structure, in meV per formula unit": {"r²SCAN+rVV10": 30.2, "r²SCAN": 31.6, "PBEsol": 25.6, "LDA": 25.4, "HSE06": 32.9, "methods_agree_on_the_sign": "yes"}, "the barrier on the lowest free path found, in meV per formula unit": {"r²SCAN+rVV10": -10.5, "r²SCAN": -8.4, "HSE06": -9.5, "methods_agree_on_the_sign": "yes"}, "the polarisation that reverses by the layered hexagonal structure, in μC/cm²": {"r²SCAN+rVV10": -2.8, "r²SCAN": -2.8, "PBEsol": -2.2, "LDA": -2.2, "methods_agree_on_the_sign": "yes"}}, "r²SCAN+rVV10_structure_at_the_top_by_the_layered_hexagonal_structure": {"cell_A": [[10.313, 0.0, 0.0], [0.0, 11.909, 0.0], [0.0, 0.0, 8.624]], "fractional_positions": {"Al": "0.9974 0.0090 0.9711; 0.1582 0.2396 0.9807; 0.9954 0.1605 0.2215; 0.9967 0.0043 0.4755; 0.9928 0.1686 0.7262; 0.1572 0.9242 0.2252; 0.9933 0.6644 0.6997; 0.1585 0.9210 0.7212; 0.3322 0.1603 0.2231; 0.5002 0.4141 0.2245; 0.5046 0.2505 0.4735; 0.5062 0.7502 0.9678; 0.5101 0.9158 0.2258; 0.5060 0.7517 0.4808; 0.5113 0.9125 0.7227; 0.8342 0.2514 0.9805; 0.6702 0.1651 0.2325; 0.6697 0.0009 0.4762; 0.8305 0.2437 0.4716; 0.6705 0.1687 0.7195; 0.8381 0.9243 0.2234; 0.6649 0.4926 0.4745; 0.6718 0.6660 0.7208; 0.8366 0.9244 0.7233", "Sc": "0.1719 0.4154 0.2122; 0.9966 0.5004 0.9692; 0.1543 0.7592 0.9707; 0.1638 0.7567 0.4750; 0.3353 0.9882 0.9747; 0.5029 0.2488 0.9839; 0.3390 0.9937 0.4728; 0.3289 0.1659 0.7251; 0.4967 0.4198 0.7382; 0.3385 0.6651 0.2101; 0.3308 0.4940 0.4722; 0.3325 0.6654 0.7370; 0.6743 0.0049 0.9731; 0.8465 0.4178 0.2539; 0.8311 0.7551 0.9645; 0.6684 0.6651 0.2289", "Ge": "0.1614 0.2438 0.4640; 0.1564 0.4117 0.7256; 0.9959 0.6724 0.2410; 0.8399 0.4167 0.7019; 0.6712 0.4945 0.9818; 0.8261 0.7601 0.4799", "N": "0.9959 0.0028 0.2276; 0.1623 0.2284 0.2244; 0.9965 0.1654 0.4737; 0.1657 0.3945 0.4719; 0.9971 0.0066 0.7171; 0.1500 0.2491 0.7180; 0.9930 0.1666 0.9723; 0.1479 0.3924 0.9643; 0.0050 0.5218 0.2121; 0.1486 0.7595 0.2232; 0.9787 0.6838 0.4762; 0.1541 0.9292 0.4707; 0.9969 0.4994 0.7159; 0.1492 0.7580 0.7186; 0.9896 0.6696 0.9614; 0.1500 0.9317 0.9733; 0.3383 0.9931 0.2238; 0.5008 0.2429 0.2354; 0.3309 0.1710 0.4657; 0.5101 0.4099 0.4727; 0.3360 0.9848 0.7218; 0.5088 0.2433 0.7181; 0.3215 0.1645 0.9786; 0.5214 0.4167 0.9833; 0.3449 0.4940 0.2322; 0.5096 0.7602 0.2244; 0.3447 0.6770 0.4737; 0.5191 0.9110 0.4767; 0.3126 0.4911 0.7199; 0.5185 0.7515 0.7220; 0.3383 0.6996 0.9715; 0.5149 0.9064 0.9696; 0.6717 0.0013 0.2318; 0.8362 0.2394 0.2282; 0.6688 0.1631 0.4738; 0.8136 0.4006 0.4829; 0.6729 0.0043 0.7154; 0.8342 0.2516 0.7215; 0.6795 0.1743 0.9758; 0.8227 0.4106 0.9642; 0.6635 0.4917 0.2334; 0.8413 0.7624 0.2292; 0.6712 0.6669 0.4804; 0.8329 0.9208 0.4748; 0.6837 0.5052 0.7177; 0.8283 0.7582 0.7133; 0.6617 0.6533 0.9661; 0.8474 0.9264 0.9701"}}, "run_times": ["one route's r²SCAN+rVV10 relaxations and elastic bands in our DFT code, with starts and steps from PET-MAD (94 atoms): 854 s on 8 vCPUs (AMD EPYC).", "a search for paths with PET-MAD, and its r²SCAN+rVV10 saddles in our DFT code, 2 runs (94 atoms): 2,846 to 4,403 s each on 16 vCPUs (AMD EPYC).", "r²SCAN+rVV10 single points in our DFT code, with a search for lower electronic states and Bader charges (94 atoms): 469 s on 16 vCPUs (AMD EPYC).", "the phases, bands and saddle relaxed again in r²SCAN, in our DFT code, with steps from PET-MAD (94 atoms): 786 s on 8 vCPUs (AMD EPYC).", "r²SCAN single points in our DFT code, with a search for lower electronic states (94 atoms): 176 s on 16 vCPUs (AMD EPYC).", "the phases, bands and saddle relaxed again in PBEsol, in our DFT code, with steps from PET-MAD (94 atoms): 636 s on 8 vCPUs (AMD EPYC).", "PBEsol single points in our DFT code, with a search for lower electronic states (94 atoms): 52 s on 16 vCPUs (AMD EPYC).", "the phases, bands and saddle relaxed again in LDA, in our DFT code, with steps from PET-MAD (94 atoms): 553 s on 8 vCPUs (AMD EPYC).", "LDA single points in our DFT code, with a search for lower electronic states (94 atoms): 53 s on 16 vCPUs (AMD EPYC).", "HSE06 single points in our DFT code, with a search for lower electronic states (94 atoms): 42 s on one H200.", "r²SCAN+rVV10 single points in our DFT code, with a search for lower electronic states and Berry phases (94 atoms): 307 s on 16 vCPUs (AMD EPYC).", "r²SCAN single points in our DFT code, with a search for lower electronic states and Berry phases (94 atoms): 293 s on 16 vCPUs (AMD EPYC).", "PBEsol single points in our DFT code, with a search for lower electronic states and Berry phases (94 atoms): 82 s on 16 vCPUs (AMD EPYC).", "LDA single points in our DFT code, with a search for lower electronic states and Berry phases (94 atoms): 108 s on 16 vCPUs (AMD EPYC)."]}